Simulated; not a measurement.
{"formula": "Li8PuO6", "space_group": "R-3", "property": "relaxed structure and formation energy", "method": {"name": "r²SCAN+U (U = 1 eV on Pu)", "program": "dft", "known_error": "On 18 oxides and halides of Np and Pu in our tests, each left out of the fit of its elements' energies, it missed measured formation enthalpies by 0.04 eV per atom on average, but, partly against estimated enthalpies, it put some halides 0.05 to 0.27 too low."}, "notes": ["The values with spin–orbit coupling rest on a further run, with no atom moved and the spins started along c. All the others leave it out.", "The hull is built from a list of measured and predicted phases of these elements, in the same method. Most of those were relaxed by a learned potential and then loosely by DFT, which in a few left the potential's cell as it was.", "The energies of the metals with a U, and of O₂, F₂ and Cl₂, each have a shift that is fitted to measured formation enthalpies.", "The density takes Pu's mass number as 244.", "A label such as Li1 counts that element's sites, in the structure's order.", "The formation energy is relative to bcc Li, Pu's fitted energy and O₂'s fitted energy.", "Our list of phases has no other structure of this formula, so none was compared.", "The moments on plutonium are the spins alone, without the orbital moment, which opposes the spin and is usually as large or larger. The real moments on plutonium, and their order, may be quite different, or they may vanish.", "Plutonium has no stable isotope, so this crystal is radioactive.", "The formation energy isn't corrected for spin–orbit coupling.", "In our tests on NpO₂ and PuO₂, the gap in r²SCAN+U was 0.9 to 1.4 eV too narrow (against the measured gaps in McCleskey et al., J. Appl. Phys. 113, 013515, 2013).", "r²SCAN+U can choose the wrong magnetic order, or give one to a crystal that really has none."], "caution": "Some of these results are doubtful; see the notes after them.", "structure": {"cell": {"a": 5.564, "c": 16.074}, "sites": [["Li", "6c", 0, 0, 0.3575], ["Li", "18f", 0.0232, 0.3769, 0.876], ["Pu", "3a", 0, 0, 0], ["O", "18f", 0.0075, 0.358, 0.7525]], "relaxed_in": "r²SCAN+U (U = 1 eV on Pu)", "before_relaxation": {"source": "a calculated one from the Open Quantum Materials Database", "space_group": "R-3", "cell": {"a": 5.556, "c": 15.849}, "sites": [["Li", "6c", 0, 0, 0.3457], ["Li", "18f", 0.0173, 0.3707, 0.8763], ["Pu", "3a", 0, 0, 0], ["O", "18f", 0.006, 0.3495, 0.7513]]}}, "values": {"formation_energy_eV_per_atom": -2.329, "energy_above_hull_meV_per_atom": 18, "band_gap_eV": 1.8, "gap_is_direct": false, "least_direct_gap_eV": 1.98, "density_g_per_cm3": 4.57, "volume_Å3_per_atom": 9.58, "magnetic_order": "ferromagnetic", "kind_of_order_is_decided_in_this_method": true, "net_moment_μB_per_formula_unit": 4.0, "band_gap_with_spin_orbit_eV": 1.88, "dimensions_of_bonding": 3, "is_polar": false, "nearest_neighbours_Å": {"Li–O": 1.88, "Pu–O": 2.24}, "neighbours": {"Li1": "6 O (3 at 2.08 and 3 at 2.65 Å) and 3 Li at 2.47 Å [LiO₆ octahedron, uneven bonds, angles 80 to 99°]", "Li2": "4 O at 1.88 to 2.02 Å [LiO₄ tetrahedron, angles 99 to 123°]", "Pu": "6 O at 2.24 Å [PuO₆ octahedron, angles 86 to 94°]", "O": "6 Li (5 at 1.88 to 2.08 and 1 at 2.65 Å) and 1 Pu at 2.24 Å"}, "shortest_distances_of_other_pairs_Å": {"Li–Li": 2.32, "Li–Pu": 2.85}, "lowest_mixture_of_other_formulas": [{"formula": "Li2O", "space_group": "Fm-3m", "share_of_atoms": 0.8, "formation_energy_eV_per_atom": -2.031, "structure_is_from": "the Materials Project"}, {"formula": "PuO2", "space_group": "Fm-3m", "share_of_atoms": 0.2, "formation_energy_eV_per_atom": -3.613, "structure_is_from": "the Materials Project"}], "energy_above_that_mixture_meV_per_atom": 18}, "measured": ["Measured: density 4.42 g/cm³ (hexagonal)."], "notes_on_the_results": {"notes": ["DFT reaches this structure both by itself and after a learned potential has taken the relaxation's first steps. No distortion of lower symmetry was looked for, except any that an order of spins or orbitals brings, so the crystal may be unstable against one.", "The lowest orders that were compared lie within 1 meV per magnetic atom of each other, so in this method the crystal would order only below about 10 K, if at all, unless other pairs of spins couple more strongly.", "Through its 6 O, Li1 shares edges with 9 Li and 3 Pu, and corners with 12 Li (Li–O–Li 120 to 164°). Through its 4 O, Li2 shares edges with 5 Li and 1 Pu, and corners with 10 Li (Li–O–Li 97 to 164°) and 2 Pu. Through its 6 O, Pu shares edges with 12 Li, and corners with 12 Li.", "The relaxed crystal is itself among the listed phases, one built by analogy with a form of Li₈CeO₆.", "Occupations of the f shells' natural orbitals, out of 1 for each spin, with U = 1 eV on Pu: Pu, majority 0.99 × 4, 0.17 × 2, 0.12 and minority 0.13 × 2, 0.10, 0.05 × 2, 0.04, 0.00. These 5f orbitals are found without spin–orbit coupling, which would mix them, so the real states are combinations of them.", "The electrons with a U may settle in several states, and this is the lowest that a search found in this cell.", "The band gap is indirect, from Γ to the zone-boundary point k = (0, 0, 1.5). Both edges of the gap belong to the majority spin. The least direct gap within one spin lies at the zone-boundary point k = (0, 0.5, 1). Here k is in the reciprocal axes of the conventional cell."]}, "run_times": {"relaxation_and_ground_state": ["The learned potential PET-OMat, first guess at the structure, which DFT may not use (15 atoms): 8 s on 4 vCPUs (Intel Xeon).", "r²SCAN+U single point, 8 runs (spin-polarised): from 8 s (15 atoms, 50 k-points, light settings) to 31 s (15 atoms, 4×4×4 k-mesh) on 4 vCPUs (Intel Xeon), summing to 2.4 min.", "r²SCAN+U single point, 5 runs (spin-polarised): from 10 s (30 atoms, 32 k-points, light settings) to 33 s (30 atoms, 196 k-points) on 16 vCPUs (Intel Xeon), summing to 88 s.", "r²SCAN+U search for the lowest filling of the orbitals, 3 runs (15 atoms, 25 k-points, spin-polarised, light settings): 14 to 15 s each on 4 vCPUs (Intel Xeon), summing to 43 s.", "r²SCAN+U relaxation, 2 runs (15 atoms, spin-polarised): 18 s (4×4×4 k-mesh, 6 steps) and 26 s (50 k-points, 7 steps) on 16 vCPUs (Intel Xeon).", "r²SCAN+U single point with band energies, 3 runs (15 atoms, 392 k-points, spin-polarised): from 13 s (bands at 19 k-points) to 21 s (bands at 89 k-points) on 16 vCPUs (Intel Xeon), summing to 50 s.", "r²SCAN+U single point with band energies (15 atoms, 50 k-points, bands at 14 k-points, spin-polarised): 24 s on 4 vCPUs (Intel Xeon).", "r²SCAN+U+SOC single point with band energies (15 atoms, 50 k-points, bands at 14 k-points): 17 s on 16 vCPUs (AMD EPYC).", "Together these used 68 vCPU-minutes."]}}